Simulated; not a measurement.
{"title": "Ni dissolved in Ta₂C", "series": ["Guests in Ta₂C, between the sites", "Guests in Ta₂C, on the C site", "Guests in Ta₂C, on the Ta site", "Ni in conducting carbides, between the sites", "Ni in conducting carbides, on a metal's site", "Ni in conducting carbides, on a non-metal's site"], "method": "Plane-wave PAW DFT in our DFT code, in a neutral periodic cell of the ideal crystal, of fixed size, at 0 K, with no zero-point energy or spin–orbit coupling. The learned potential PET-OMat-S 1.0 proposed starting structures, and gives none of the values. r²SCAN relaxed them with quicker settings: a 2×2×2 k-mesh, a smearing of 0.2 eV, coarser grids, larger cores for a host's late metals, and plane waves that fade out around 390 eV. r²SCAN's energies are single points at those structures, on a 6×6×6 mesh (interpolated from a coarser one) with that cutoff at 510 eV and a search for lower electronic and magnetic states, and are extrapolated from a smearing of 0.1 eV to none. PBEsol, RPBE and optB86b-vdW gave single points on the coarse mesh, with spin only where r²SCAN has moments and with those structures stretched to each one's own lattice, and take r²SCAN's correction for the mesh. Tantalum has 13 valence electrons.", "definitions": "A solution energy is that of putting one guest atom in the crystal, and is positive where that costs energy. The guest comes from face-centred cubic Ni, whose atoms' moments, in μB, are 0.7 in r²SCAN, 0.6 in PBEsol, 0.7 in RPBE and 0.6 in optB86b-vdW. A removed host atom goes to a reservoir at either of two limits. Each is where the host meets that pure element (body-centred cubic Ta; diamond) or, if that comes first, where the other element's vacancies cost nothing. Each method has its own limits, which are named as in r²SCAN. These are outer bounds, which ignore antisites, the host's other compounds and any that the guest would form. A relaxation volume is by how much the defect would swell the crystal at a fixed shape (which the bulk modulus also assumes), from the cell's pressure. The strain energy is roughly what that swelling would take off the solution energy, and hasn't been taken off. A route's highest saddle includes the making of any vacancy, and so is its activation energy in equilibrium, along its easiest direction. Routes and sites that aren't listed aren't compared, and may be lower.", "known_errors": "These solution energies haven't been checked against measurements. Interstitials' barriers in compounds haven't been checked against measurements. In compounds, activation energies were on average 51% off the measured ones, and 9 of 10 were too high. That misses our mark for the values. In tests, a final mesh 1.6 times as dense moved 9 solution energies by 0.03 eV on average (0.9% of their size, and 0.06 eV at most). Cells of twice the size moved 15 solution energies by 0.05 eV on average (1.4% of their size, and 0.19 eV at most). VASP in our DFT code's place moved 9 solution energies by 0.01 eV on average (0.3% of their size, and 0.03 eV at most).", "host": {"name": "Ta₂C", "structure": "anti-CdI₂ type", "space_group": "P-3m1 (164)", "r²SCAN lattice constants, Å": [3.11, 3.11, 4.942], "r²SCAN bulk modulus, GPa": 270, "supercell": "108 sites, at least 11.85 Å from their images", "formation energy, eV per atom": {"r²SCAN": -0.73, "PBEsol": -0.67, "RPBE": -0.66, "optB86b-vdW": -0.66}, "r²SCAN mean Bader charges, e": {"Ta": 1.0, "C": -2.01}, "r²SCAN chemical potentials, in eV from the pure elements'": {"Ta-rich": {"Ta": 0.0, "C": -2.19}, "C-rich": {"Ta": -1.1, "C": 0.0}}}, "sites": {"on the Ta site": {"solution energy, eV": {"against pure Ta": {"r²SCAN": 2.96, "PBEsol": 2.77, "RPBE": 2.68, "optB86b-vdW": 2.73}, "Ta-rich": {"r²SCAN": 2.96, "PBEsol": 2.77, "RPBE": 2.68, "optB86b-vdW": 2.73}, "C-rich": {"r²SCAN": 1.86, "PBEsol": 1.77, "RPBE": 1.69, "optB86b-vdW": 1.73}}, "agreement": "r²SCAN, PBEsol, RPBE and optB86b-vdW put its value against pure Ta from 2.68 to 2.96 eV, a spread of 9% of r²SCAN's value.", "in r²SCAN": {"guest's nearest atoms' distances, Å": {"C": [2.15, 2.15, 2.15]}, "guest's Bader charge, e": 0.03, "guest's Bader volume, Å³": 13.0, "guest's moment, μB": 0.0, "relaxation volume, Å³": -4.5, "those distances in the perfect crystal, Å": {"C": [2.19, 2.19, 2.19]}, "guest's distance from the site, Å": 0.08, "largest move of a host atom, Å": 0.04, "strain energy of the fixed cell, eV": 0.01, "atoms around the guest (x y z from it, Å)": "C 0.00 1.80 1.18; C -1.56 -0.90 1.17; C 1.56 -0.90 1.17; Ta -1.53 0.88 2.41; Ta 1.53 0.88 2.41; Ta 0.00 -1.77 2.41; Ta -1.53 0.89 -2.50; Ta 1.54 0.89 -2.50; Ta 0.00 -1.77 -2.50; Ta -1.52 2.66 -0.07; Ta -3.07 -0.01 -0.07; Ta 1.52 2.66 -0.07; Ta -1.54 -2.65 -0.07; Ta 3.07 -0.01 -0.07; Ta 1.55 -2.65 -0.07"}}, "on the C site": {"solution energy, eV": {"against pure C": {"r²SCAN": 5.44, "PBEsol": 5.31, "RPBE": 5.25, "optB86b-vdW": 5.21}, "Ta-rich": {"r²SCAN": 3.25, "PBEsol": 3.31, "RPBE": 3.26, "optB86b-vdW": 3.22}, "C-rich": {"r²SCAN": 5.44, "PBEsol": 5.31, "RPBE": 5.25, "optB86b-vdW": 5.21}}, "agreement": "r²SCAN, PBEsol, RPBE and optB86b-vdW put its value against pure C from 5.21 to 5.44 eV, a spread of 4% of r²SCAN's value.", "in r²SCAN": {"guest's nearest atoms' distances, Å": {"Ta": [2.33, 2.33, 2.33, 2.33, 2.33, 2.33]}, "guest's Bader charge, e": -1.44, "guest's Bader volume, Å³": 14.0, "guest's moment, μB": 0.0, "relaxation volume, Å³": 9.1, "those distances in the perfect crystal, Å": {"Ta": [2.19, 2.19, 2.19, 2.19, 2.19, 2.19]}, "guest's distance from the site, Å": 0.0, "largest move of a host atom, Å": 0.14, "strain energy of the fixed cell, eV": 0.05, "atoms around the guest (x y z from it, Å)": "Ta -1.65 -0.95 1.34; Ta 1.65 -0.95 1.34; Ta 0.00 1.91 1.34; Ta -1.65 0.95 -1.34; Ta 0.00 -1.90 -1.34; Ta 1.65 0.95 -1.34; C 1.57 -2.71 0.00; C -1.57 -2.71 0.00; C 3.13 0.00 0.00; C -3.13 0.00 0.00; C -1.57 2.71 0.00; C 1.57 2.71 0.00"}}, "added, as an interstitial": {"solution energy, eV": {"r²SCAN": 3.65, "PBEsol": 3.41, "RPBE": 3.52, "optB86b-vdW": 3.43}, "agreement": "r²SCAN, PBEsol, RPBE and optB86b-vdW put it from 3.41 to 3.65 eV, a spread of 7% of r²SCAN's value.", "in r²SCAN": {"form": "The guest lies off the sites, 2.06 Å from the nearest.", "guest's nearest atoms' distances, Å": {"Ta": [2.26, 2.26, 2.3, 2.34, 2.39, 2.39], "C": [2.51, 2.56]}, "guest's Bader charge, e": -1.58, "guest's Bader volume, Å³": 14.1, "guest's moment, μB": 0.0, "relaxation volume, Å³": 14.0, "atoms around the guest (x y z from it, Å)": "Ta 0.06 1.79 -1.38; Ta -1.65 0.81 1.33; Ta 1.72 0.79 1.30; Ta -1.58 -1.11 -1.32; Ta 1.67 -1.10 -1.31; Ta 0.05 -2.03 1.26; C 0.04 -0.15 2.50; C 0.05 -0.14 -2.55", "strain energy of the fixed cell, eV": 0.11}}}, "compared": {"Ta-rich": {"lowest of these sites": {"r²SCAN": "Ta site", "PBEsol": "Ta site", "RPBE": "Ta site", "optB86b-vdW": "Ta site"}, "each route's highest saddle over the guest on its lowest site, eV": {"as an interstitial": {"r²SCAN": 3.36, "PBEsol": 3.43, "RPBE": 3.5, "optB86b-vdW": 3.38}, "by Ta vacancies": {"r²SCAN": 7.87, "PBEsol": 8.12, "RPBE": 7.51, "optB86b-vdW": 7.86}}, "lowest of these routes": {"r²SCAN": "as an interstitial", "PBEsol": "as an interstitial", "RPBE": "as an interstitial", "optB86b-vdW": "as an interstitial"}}, "C-rich": {"lowest of these sites": {"r²SCAN": "Ta site", "PBEsol": "Ta site", "RPBE": "Ta site", "optB86b-vdW": "Ta site"}, "each route's highest saddle over the guest on its lowest site, eV": {"as an interstitial": {"r²SCAN": 4.46, "PBEsol": 4.43, "RPBE": 4.49, "optB86b-vdW": 4.38}, "by Ta vacancies": {"r²SCAN": 6.77, "PBEsol": 7.12, "RPBE": 6.52, "optB86b-vdW": 6.87}}, "lowest of these routes": {"r²SCAN": "as an interstitial", "PBEsol": "as an interstitial", "RPBE": "as an interstitial", "optB86b-vdW": "as an interstitial"}}}, "run_times": ["r²SCAN relaxation of the perfect supercell, in our DFT code (108 atoms): 64 s on 16 vCPUs (AMD EPYC).", "r²SCAN single points at the full cutoff, on the fine mesh with a search for lower electronic states, and on the coarse mesh, in our DFT code, 6 runs (108 to 109 atoms): 364 to 664 s each on 32 vCPUs (AMD EPYC).", "single points in PBEsol, RPBE, optB86b-vdW, in our DFT code, 4 runs (108 to 109 atoms): 169 to 360 s each on 8 vCPUs (AMD EPYC, Intel Xeon).", "relaxations of a reference crystal or molecule in each functional, in our DFT code, 8 runs (1 to 8 atoms): 5 to 44 s each on 8 vCPUs (AMD EPYC).", "a search for single sites' forms with the learned potential PET-OMat-S 1.0, which only proposes structures, 2 runs (108 atoms): 73 to 98 s each on 4 vCPUs (Intel Xeon).", "r²SCAN relaxations of one site, in our DFT code, 2 runs (108 atoms): 309 to 313 s each on 8 vCPUs (AMD EPYC).", "a search for forms and paths with the learned potential PET-OMat-S 1.0, which only proposes structures (109 atoms): 1,154 s on 8 vCPUs (AMD EPYC).", "a stretch of the search for the lowest path, which is many r²SCAN relaxations and elastic bands, in our DFT code, 2 runs (109 atoms): 989 to 3,230 s each on 16 vCPUs (AMD EPYC, Intel Xeon).", "single points in HSE06, in our DFT code (109 atoms): 54 s on one H200."]}